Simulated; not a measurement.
{"formula": "Nb2C", "space_group": "P-31m", "property": "Raman spectrum", "method": {"name": "harmonic modes at Γ, from force constants by perturbation theory in r²SCAN", "program": "The DFT code, with our own scripts for the modes and their symmetries", "known_error": "In our tests on 8 metals, half of 23 measured Raman lines were met within 2.1%, but three were 13 to 15% off."}, "notes": ["Only a few kinds of bond are examined in naming a mode's motion, so it may also stretch others.", "The lines' areas aren't calculated.", "The k-points can move a metal's low modes far: in our tests a denser mesh raised one by half in one metal, and made a large imaginary one real in another."], "caution": "Some of these results are doubtful; see the notes after them.", "structure": {"cell": {"a": 5.431, "c": 4.949}, "sites": [["Nb", "6k", 0.3376, 0, 0.2491], ["C", "1a", 0, 0, 0], ["C", "2d", "1/3", "2/3", 0.5]], "relaxed_in": "r²SCAN", "starting_structure": "a calculated one from the Materials Cloud three-dimensional crystals database, as copied in the data set Massive Atomic Diversity"}, "values": {"lines_allowed_by_symmetry": 6, "strongest_line_cm-1": null, "strongest_line_percent_of_area": null, "strongest_line_efficiency_1e-9_per_cm_per_sr": null, "total_efficiency_1e-9_per_cm_per_sr": null, "lines": [{"frequency_cm-1": 141, "symmetry": "Eg", "kinetic_energy_and_motion": "Nb 99%"}, {"frequency_cm-1": 199, "symmetry": "A1g", "kinetic_energy_and_motion": "Nb 100%"}, {"frequency_cm-1": 203, "symmetry": "Eg", "kinetic_energy_and_motion": "Nb 100%"}, {"frequency_cm-1": 218, "symmetry": "Eg", "kinetic_energy_and_motion": "Nb 99%"}, {"frequency_cm-1": 310, "symmetry": "A1g", "kinetic_energy_and_motion": "Nb 100%"}, {"frequency_cm-1": 640, "symmetry": "Eg", "kinetic_energy_and_motion": "C 97%; stretches Nb–C"}], "optical_modes_by_where_symmetry_allows_them": {"Raman": "2A1g + 4Eg", "infrared": "3A2u + 4Eu", "neither Raman nor infrared": "A1u + 2A2g"}}, "ground_state": {"method": "r²SCAN", "program": "dft", "energy_above_hull_meV_per_atom": 21, "magnetic_order": "none"}, "notes_on_the_results": {"notes": ["In r²SCAN the crystal has no gap, so any laser would be in resonance.", "A separate calculation of its harmonic spectrum, by frozen waves, found no imaginary mode at its own wavevectors.", "The remaining notes are on the crystal's structure and ground state.", "The crystal lies 21 meV per atom above another structure of this formula, one from the Materials Project in space group Pnma."]}, "run_times": {"this_property": ["r²SCAN DFPT Γ-point phonons with their ground state (9 atoms, 810 k-points): 6.9 min on 16 vCPUs (AMD EPYC)."]}}